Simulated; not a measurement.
{"formula": "Ca2Co(CN)2", "space_group": "Ibam", "property": "magnetic ordering temperature, exchange couplings and magnons", "method": {"name": "r²SCAN linear response, with a classical Monte Carlo", "program": "The DFT code and UppASD 6.0.2"}, "notes": ["The spins are turned slightly, with all the electrons free to relax, and the energy is mapped on E = −Σ J e·e over pairs of unit vectors, so a positive J favours parallel spins.", "The response is on a k-mesh of 600 points, with 152 empty bands and a smearing of 0.1 eV.", "The model leaves out anisotropy, which can hold a collinear order against a small gain.", "The Curie–Weiss temperature is much rougher than an ordering temperature, and can have the wrong sign where couplings compete.", "A coupling's neighbours are the number of such pairs that an atom of its first site has, on average.", "The remaining notes are on the crystal's structure and ground state.", "Without a U, r²SCAN can turn an insulating salt or complex with moments into a metal.", "r²SCAN puts the magnetic metals Cr, Fe and Co too low in energy beside many of their compounds, so this crystal's energy above the hull may be too high."], "caution": "Some of these results are doubtful; see the notes after them.", "values": {"curie_temperature_K": null, "mean_field_temperature_K": null, "curie_weiss_temperature_K": 32, "model_keeps_the_order": false, "magnon_bandwidth_meV": null, "mean_spins_with_what_they_induce_μB": {"Co": 0.6}, "chief_couplings": [{"pair": "Co–Co", "distance_Å": 4.9, "neighbours": 2, "J_meV": 4.71}, {"pair": "Co–Co", "distance_Å": 6.58, "neighbours": 8, "J_meV": 0.4}, {"pair": "Co–Co", "distance_Å": 7.29, "neighbours": 2, "J_meV": -0.43}, {"pair": "Co–Co", "distance_Å": 9.56, "neighbours": 8, "J_meV": -0.26}, {"pair": "Co–Co", "distance_Å": 9.81, "neighbours": 2, "J_meV": -1.87}, {"pair": "Co–Co", "distance_Å": 12.22, "neighbours": 4, "J_meV": 0.41}, {"pair": "Co–Co", "distance_Å": 12.22, "neighbours": 12, "J_meV": 0.0}]}, "structure": {"cell": {"a": 7.292, "b": 9.79, "c": 4.904}, "sites": [["Ca", "8j", 0.1594, 0.3512, 0], ["Co", "4a", 0, 0, 0.25], ["C", "8j", 0.1701, 0.0761, 0], ["N", "8j", 0.1655, 0.6245, 0]], "relaxed_in": "r²SCAN", "starting_structure": "a calculated one, made by putting other elements into a structure from the Materials Project or the Crystallography Open Database and relaxing it with the learned potential PET-OMat"}, "ground_state": {"method": "r²SCAN", "program": "dft", "energy_above_hull_meV_per_atom": 9, "magnetic_order": "ferromagnetic", "kind_of_order_is_decided_in_this_method": false}, "notes_on_the_results": {"notes": ["In this calculation it is a metal. The moment on Co (0.15 μB) counts as induced, and not as a spin.", "All of one atom's couplings add up to: Co +8.25 meV. The model fades them out between 7 and 14 Å, and each sum is of the faded ones, though the chief couplings are given whole.", "Cooled in UppASD, the model ends in a spiral or canted state, 0.08 meV per spin below this order. That gain is 1.9% of the cooled state's energy. In that state the Co–Co pairs at 4.90 Å that are parallel in this order have a mean cosine of +0.81, and the Co–Co pairs at 9.81 Å that are parallel in this order have a mean cosine of +0.31.", "In a classical Monte Carlo (UppASD) the cooled state orders at 7.1 K, against 32 K in mean field. Since that state isn't the collinear order that was calculated, neither of its temperatures is given as a value. Couplings from small turns may not hold so far from the calculated order, so they suggest only that turning some spins would lower it. Moments this small change their size as they turn, which the model leaves out, so the temperatures may be wrong by a factor of two or more.", "The remaining notes are on the crystal's structure and ground state.", "The magnetic order is undecided, since the lowest states are too close to rank with confidence. DFT often gives a metal weak moments that the real one lacks, so this one's may not be real."]}, "run_times": {"this_property": ["r²SCAN single point (14 atoms, 96 k-points, spin-polarised, light settings): 17 s on 4 vCPUs (AMD EPYC).", "r²SCAN single point with exchange couplings (14 atoms, 600 k-points, spin-polarised): 18 min on 16 vCPUs (AMD EPYC).", "UppASD, classical Heisenberg Monte Carlo temperature scan with the model's ground state (1 spin and 34 couplings per cell, supercells of some thousands of spins): 6.7 min on 16 vCPUs (AMD EPYC).", "Together these used 6.5 vCPU-hours."]}}